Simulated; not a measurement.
{"formula": "Y3Ag2Ga4", "space_group": "C2/m", "property": "orbital make-up of the electronic states", "method": {"name": "r²SCAN, with Löwdin's projections of the states", "program": "our DFT code", "known_error": "In our tests on 61 crystals, our DFT code and VASP agreed within 0.05 eV on a centre and 1 point on a share nine times in ten, but another choice of orbitals often changes a share by 10 to 60% of itself, and typically moves a centre by 0.1 eV, or by 0.3 for an early metal's d and 0.7 for a metal's p."}, "notes": ["Our DFT code projects the states on free atoms' orbitals, made orthogonal by Löwdin's method, and our own script averages over energy, so counts and shares are approximate.", "A shell's centre is the mean energy of the middle 80% of its filled states, over all its element's atoms, and its marks are the means around their 10% and 90% points. Its count includes its share of the bonds, so a formally empty shell has one too.", "Energies are from the Fermi level, and states are counted down to −12 eV, or −17 for Y 4d, Ga 4s and Ga 4p. A shell may have gaps between its marks, so its centre is a mean and needn't be a level. Weight in a distant band can pull a mark far out, and the centre too.", "Densities of states are of both spins, and are converged to about 5%, except beside narrow peaks and in dips. Those at the Fermi level are averaged over about 0.1 eV, so beside a steep edge they take in its tail.", "The rest of the states lies in shells that aren't named, such as most elements' outer s, or in no orbital, as between the atoms. Most metals' empty p shells aren't projected on, so their neighbours' counts and shares take in part of that weight.", "The d shell of Y is wide enough to take in part of the neighbours' states, so its weight in the filled states and at the Fermi level can be too high."], "values": {"filled_shells": {"Y 4d": {"electrons_per_atom": 2.1, "centre_eV": -2.45, "lower_mark_eV": -6.7, "upper_mark_eV": -0.4}, "Ag 4d": {"electrons_per_atom": 9.7, "centre_eV": -5.53, "lower_mark_eV": -6.2, "upper_mark_eV": -4.8}, "Ga 4s": {"electrons_per_atom": 1.1, "centre_eV": -6.84, "lower_mark_eV": -8.8, "upper_mark_eV": -3.0}, "Ga 4p": {"electrons_per_atom": 2.4, "centre_eV": -2.7, "lower_mark_eV": -6.5, "upper_mark_eV": -0.8}}, "states_at_the_fermi_level_per_eV_per_atom": 0.41, "mean_states_per_eV_per_atom_in_ranges_from_the_fermi_level": {"−1.5 to 0 eV": 0.46, "−0.3 to 0 eV": 0.37, "0 to 0.3 eV": 0.57, "0 to 1.5 eV": 0.46}, "shares_at_the_fermi_level_percent": {"Y 4d": 61, "Ga 4p": 23, "Ag 4d": 3, "Ga 4s": 2, "the rest": 10}, "states_at_the_fermi_level_per_eV_per_atom_of_its_element": {"Y 4d": 0.75, "Ag 4d": 0.06, "Ga 4s": 0.021, "Ga 4p": 0.21}}, "structure": {"cell": {"a": 10.646, "b": 4.506, "c": 8.488, "beta": 113.02}, "sites": [["Y", "2a", 0, 0, 0], ["Y", "4i", 0.33, 0, 0.3405], ["Ag", "4i", 0.3955, 0, 0.728], ["Ga", "4i", 0.0331, 0, 0.3697], ["Ga", "4i", 0.2584, 0, 0.9247]], "relaxed_in": "r²SCAN", "starting_structure": "a calculated one from the Alexandria database"}, "ground_state": {"method": "r²SCAN", "program": "our DFT code", "energy_above_hull_meV_per_atom": 24, "magnetic_order": "none"}, "notes_on_the_results": {"notes": ["Within 1.5 eV of the Fermi level the density of states, per eV and atom and averaged over about 0.1 eV, is highest (0.71) at −1.30 eV. It stays above half of that from −2.38 to −0.73 eV, which reaches beyond those 1.5 eV. Within 1.5 eV of the Fermi level it is lowest (0.32) at −0.60 eV."]}, "run_times": {"this_property": ["Our DFT code, r²SCAN single point with density of states (9 atoms, 9×9×9 k-mesh, 17×17×17 k-mesh for the density of states): 92 s on 16 vCPUs (AMD EPYC)."]}}